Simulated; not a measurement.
{"material": "amorphous SiO₂/largely crystalline HfO₂ with an oxide layer of 75% Al and 25% Sr", "family": "dipole layers between amorphous silica and largely crystalline hafnia", "design": {"dopant": "Al", "codopant": "Sr", "share": 25}, "added_cations_1e14_per_cm2": {"Al": 5.44, "Sr": 1.81}, "method": "Learned potentials made this structure. NEP89 quenched the two films, and PET-MAD relaxed them, and then, with every mass set to 25 u, melted the middle of the stack at 5000 K, held it at 3200 K for 4.5 ps, cooled it to 1400 K in 9 ps and then to 100 K, and relaxed it. r²SCAN at 500 eV (PAW, Γ point, dipole correction) then relaxed it for up to 12 steps, towards 0.12 eV/Å. Atoms tagged 0 stayed where the potentials put them, and those tagged 2 moved as one body. The undoped stacks' and crystalline oxides' values were calculated beforehand in the DFT code, with the same PAW files. A threshold shift is the vacuum step of a blank, which is the same stack with a layer of HfO₂, less this stack's.", "check_against_measurements": "This method missed its check: for six elements, differences between mean shifts were 0.32 V off, where 0.25 was allowed and predicting no change gives 0.44. That supports a large change's direction, and not its size. The other quantities are unchecked. Measured with Al alone, in other stacks: +40 mV for each 10¹⁴/cm² (Suarez-Segovia et al., IEEE Electron Device Letters), and +0.12 V for 0.56 nm of its oxide (Zheng et al., IEEE Transactions on Electron Devices, 2022). Measured with Sr alone, in other stacks: the most negative of five caps of unknown dose (Kirsch et al., Applied Physics Letters, 2008), whose shifts were 0.25 to 0.6 V in size (Sivasubramani et al., VLSI Symposium 2007).", "limits": "There is no silicon channel, gate metal or fixed charge, and the layer was put at the interface by hand. The potentials have no explicit long-range electrostatics. PET-MAD's energies favour large dipoles more than r²SCAN's do, so it probably exaggerates differences between layers. The slab's free faces can set its gap. The melt's height is fixed by an assumed volume for each oxide, which the added thickness mostly repeats.", "note": "This is one small glass. Its step scatters from glass to glass by 0.6 to 1.2 V, depending on the layer, so only the mean of many is a prediction. A state's shares are as the DFT code divides it among the atoms, and another division would give other shares.", "zero_of_the_shifts": "The blank only adds HfO₂ to HfO₂, which should shift nothing, yet its vacuum step lies 0.26 ± 0.05 V from that of the stack with no layer, for an unknown cause. So the zero of these shifts is unsure by about that much, and those from the blank were mostly more negative than the measured ones. This layer's mean shift is negative from the blank and positive from the stack with no layer, so the calculation doesn't show which way it moves a threshold.", "threshold_shift_of_all_cells_V": {"mean": -0.218, "standard_error": 0.081, "cells": 128, "mean_from_the_stack_with_no_layer": 0.046}, "r2SCAN": {"vacuum_step_hafnia_less_silica_eV": -0.042, "slab_gap_eV": 4.123, "highest_filled_state_shares": {"Si": 0.0, "O": 0.95, "Hf": 0.05, "Al": 0.0, "Sr": 0.0}, "lowest_empty_state_shares": {"Si": 0.16, "O": 0.69, "Hf": 0.08, "Al": 0.06, "Sr": 0.02}, "threshold_shift_V": -1.799, "largest_force_left_eV_per_angstrom": 0.079, "dopants": {"Al": {"effective_coordination_number": 4.13, "oxygen_bond_angstrom": 1.797, "share_of_its_oxygens_on_Si": 0.24, "share_of_its_oxygens_on_Hf": 0.71}, "Sr": {"effective_coordination_number": 5.18, "oxygen_bond_angstrom": 2.517, "share_of_its_oxygens_on_Si": 0.42, "share_of_its_oxygens_on_Hf": 0.83}}, "Si_O_Si_bridges": 42, "oxygens_on_one_Si": 12, "O_O_bonds": 0}, "structure_from_the_learned_potentials": {"cell_angstrom": [10.5, 10.5, 29.0], "elements": "Si O O O O Si Si O O O Si O Si O O Si Si O Si Si O O O O O O O Si O O Si O O O O O O O Si O Si Si O O Si O Si O O O O Si O O O O Si O O O Si O O Si O O Si O O Si Si Si O O O O Hf O O Hf Hf O O O O O Hf O O O O O Hf O O O Hf O O O O O O Hf O O Hf Hf Hf O O O O O Hf O O Hf Hf Hf O O Hf O O Hf O O O O Hf Hf O O Hf O Hf O Hf Hf O Hf Hf O O Al O Al O O Sr Al Sr O O O Al O O Al Al O O", "tags": "1111101001001000110101010100110100111100100110101001001000011110010110111121112112111211121211222122111121221212211111122222212121221122221222221111111111111111111", "positions_angstrom": [[0.798, 2.681, 16.315], [7.884, 5.075, 12.82], [1.583, 0.774, 12.178], [9.514, 7.104, 13.397], [10.265, 3.888, 15.913], [1.683, 9.349, 6.043], [9.108, 6.963, 9.651], [3.358, 4.165, 8.638], [4.925, 0.256, 5.8], [8.164, 8.134, 10.199], [9.61, 0.079, 6.227], [5.833, 0.377, 8.267], [2.742, 1.964, 11.654], [0.012, 7.313, 8.919], [5.95, 8.423, 5.471], [5.747, 9.278, 8.537], [8.66, 2.44, 10.09], [1.876, 3.304, 11.889], [7.364, 8.308, 6.315], [6.886, 3.971, 12.114], [2.105, 6.207, 7.886], [0.078, 4.766, 12.609], [8.967, 1.576, 6.049], [0.938, 1.664, 15.046], [4.511, 8.769, 7.591], [5.663, 9.078, 10.109], [7.072, 8.589, 7.898], [4.584, 9.181, 5.997], [8.641, 0.986, 10.789], [10.121, 9.609, 11.759], [1.116, 0.447, 8.348], [5.475, 4.633, 11.62], [8.209, 4.13, 6.739], [3.106, 8.949, 5.319], [1.571, 7.235, 14.191], [3.656, 6.332, 12.502], [7.564, 3.402, 10.771], [5.051, 9.12, 13.913], [8.014, 2.541, 6.971], [8.266, 6.064, 8.639], [0.089, 7.835, 14.423], [0.682, 6.831, 7.514], [0.907, 7.991, 6.436], [8.689, 0.67, 13.444], [6.81, 8.417, 11.041], [1.533, 2.036, 8.333], [8.726, 10.441, 12.023], [8.243, 2.182, 8.543], [1.425, 5.157, 10.194], [2.145, 10.183, 7.354], [6.48, 2.259, 6.563], [1.175, 9.849, 11.335], [10.131, 0.107, 7.784], [10.202, 5.732, 6.858], [6.56, 2.83, 13.198], [7.892, 6.78, 6.146], [8.597, 5.654, 7.09], [3.987, 2.076, 7.373], [8.492, 9.428, 5.907], [9.422, 6.068, 10.934], [0.668, 4.128, 11.192], [3.939, 6.222, 9.964], [10.11, 3.18, 10.394], [5.31, 1.259, 7.004], [0.48, 10.253, 5.348], [3.29, 1.933, 10.118], [3.064, 2.584, 8.571], [1.272, 10.289, 9.803], [7.391, 9.476, 12.117], [2.675, 5.5, 9.206], [4.762, 6.074, 11.376], [9.296, 5.787, 12.505], [4.353, 6.917, 15.064], [2.058, 3.018, 19.304], [1.938, 9.35, 21.867], [5.857, 8.293, 18.508], [3.294, 8.019, 13.493], [7.13, 5.83, 19.974], [8.936, 9.35, 21.865], [4.088, 9.563, 18.373], [3.236, 4.119, 18.233], [3.688, 9.023, 23.679], [4.376, 9.285, 16.359], [4.869, 2.976, 18.581], [0.039, 0.388, 19.979], [1.933, 1.377, 21.665], [8.503, 6.344, 16.506], [10.122, 7.317, 15.87], [3.666, 5.358, 20.006], [5.437, 4.098, 21.865], [0.217, 5.426, 20.113], [8.938, 4.102, 21.869], [8.73, 3.24, 17.34], [0.202, 7.819, 19.185], [3.686, 1.331, 23.62], [0.186, 6.583, 23.63], [3.688, 10.462, 22.149], [8.246, 7.666, 17.932], [7.187, 6.582, 23.625], [1.938, 4.101, 21.864], [2.103, 5.762, 17.83], [7.236, 0.107, 20.168], [3.795, 0.389, 19.987], [5.889, 1.619, 19.506], [0.19, 3.772, 23.678], [9.096, 5.179, 18.049], [5.437, 7.877, 23.255], [0.186, 10.464, 22.15], [5.531, 5.36, 15.826], [7.186, 3.772, 23.681], [0.017, 2.039, 17.603], [0.186, 9.025, 23.678], [8.935, 1.378, 21.669], [2.302, 3.278, 16.544], [5.308, 6.585, 19.456], [4.94, 5.561, 17.676], [2.27, 10.414, 17.951], [7.292, 0.685, 14.889], [9.11, 6.539, 19.557], [8.936, 7.878, 23.256], [8.938, 6.629, 21.671], [3.688, 6.581, 23.627], [5.436, 2.626, 23.255], [5.434, 1.377, 21.669], [0.186, 1.331, 23.622], [1.848, 1.148, 19.509], [7.185, 9.023, 23.68], [6.998, 9.503, 15.949], [5.435, 6.625, 21.672], [2.673, 10.002, 14.33], [8.937, 2.626, 23.254], [1.936, 7.879, 23.259], [7.379, 4.565, 16.258], [5.772, 0.267, 18.075], [0.187, 5.216, 22.156], [5.438, 9.348, 21.863], [3.688, 5.215, 22.154], [7.188, 1.33, 23.626], [1.811, 6.679, 19.511], [7.188, 5.213, 22.153], [1.936, 6.629, 21.674], [1.937, 2.626, 23.251], [7.188, 10.464, 22.152], [3.687, 3.772, 23.679], [7.886, 2.35, 19.023], [8.79, 0.809, 19.602], [3.49, 7.92, 19.382], [4.223, 10.343, 14.969], [6.032, 7.113, 11.588], [6.822, 6.952, 15.521], [2.059, 4.853, 14.582], [1.161, 0.295, 14.083], [0.09, 9.421, 17.375], [3.866, 1.926, 12.753], [4.474, 4.05, 14.752], [5.283, 1.227, 14.908], [7.155, 9.419, 17.864], [7.98, 1.914, 16.072], [8.621, 10.332, 18.111], [5.629, 8.279, 15.428], [4.96, 2.639, 13.881], [0.085, 9.446, 14.473], [2.188, 8.749, 11.865]]}, "structure_after_r2SCAN": {"cell_angstrom": [10.5, 10.5, 29.0], "elements": "Si O O O O Si Si O O O Si O Si O O Si Si O Si Si O O O O O O O Si O O Si O O O O O O O Si O Si Si O O Si O Si O O O O Si O O O O Si O O O Si O O Si O O Si O O Si Si Si O O O O Hf O O Hf Hf O O O O O Hf O O O O O Hf O O O Hf O O O O O O Hf O O Hf Hf Hf O O O O O Hf O O Hf Hf Hf O O Hf O O Hf O O O O Hf Hf O O Hf O Hf O Hf Hf O Hf Hf O O Al O Al O O Sr Al Sr O O O Al O O Al Al O O", "tags": "1111101001001000110101010100110100111100100110101001001000011110010110111121112112111211121211222122111121221212211111122222212121221122221222221111111111111111111", "positions_angstrom": [[0.894, 2.673, 16.411], [7.869, 5.031, 12.853], [1.604, 0.796, 12.189], [9.473, 7.078, 13.455], [10.392, 3.912, 16.009], [1.683, 9.349, 6.043], [9.101, 7.003, 9.636], [3.358, 4.165, 8.638], [4.925, 0.256, 5.8], [8.262, 8.291, 10.067], [9.61, 0.079, 6.227], [5.833, 0.377, 8.267], [2.756, 1.982, 11.642], [0.012, 7.313, 8.919], [5.95, 8.423, 5.471], [5.747, 9.278, 8.537], [8.677, 2.415, 10.094], [1.856, 3.288, 11.771], [7.364, 8.308, 6.315], [6.879, 3.92, 12.158], [2.105, 6.207, 7.886], [0.022, 4.756, 12.543], [8.967, 1.576, 6.049], [0.961, 1.586, 15.205], [4.511, 8.769, 7.591], [5.694, 9.098, 10.114], [7.072, 8.589, 7.898], [4.584, 9.181, 5.997], [8.742, 0.946, 10.76], [10.188, 9.605, 11.827], [1.116, 0.447, 8.348], [5.497, 4.601, 11.611], [8.209, 4.13, 6.739], [3.106, 8.949, 5.319], [1.576, 7.314, 14.025], [3.945, 6.546, 12.454], [7.559, 3.289, 10.846], [5.074, 9.233, 13.924], [8.014, 2.541, 6.971], [8.266, 6.064, 8.639], [0.102, 7.846, 14.388], [0.682, 6.831, 7.514], [0.907, 7.991, 6.436], [8.685, 0.708, 13.431], [6.914, 8.435, 10.957], [1.533, 2.036, 8.333], [8.778, 10.436, 12.032], [8.243, 2.182, 8.543], [1.403, 5.2, 10.178], [2.145, 10.183, 7.354], [6.48, 2.259, 6.563], [1.222, 9.877, 11.341], [10.131, 0.107, 7.784], [10.202, 5.732, 6.858], [6.516, 2.816, 13.282], [7.892, 6.78, 6.146], [8.597, 5.654, 7.09], [3.987, 2.076, 7.373], [8.492, 9.428, 5.907], [9.312, 6.168, 10.967], [0.652, 4.139, 11.161], [3.977, 6.192, 9.931], [10.09, 3.225, 10.318], [5.31, 1.259, 7.004], [0.48, 10.253, 5.348], [3.325, 1.907, 10.1], [3.064, 2.584, 8.571], [1.254, 10.306, 9.802], [7.465, 9.44, 12.094], [2.675, 5.5, 9.206], [4.905, 6.084, 11.286], [9.26, 5.78, 12.514], [4.33, 7.037, 15.127], [2.134, 3.164, 19.42], [1.964, 9.534, 21.891], [5.91, 8.432, 18.505], [3.35, 8.098, 13.459], [7.17, 6.018, 19.979], [8.963, 9.534, 21.89], [4.103, 9.705, 18.385], [3.344, 4.201, 18.355], [3.715, 9.208, 23.704], [4.376, 9.385, 16.38], [4.988, 3.136, 18.6], [0.053, 0.517, 20.015], [1.96, 1.561, 21.69], [8.532, 6.469, 16.504], [10.292, 7.232, 15.858], [3.701, 5.504, 20.027], [5.464, 4.282, 21.89], [0.247, 5.594, 20.122], [8.964, 4.286, 21.893], [8.777, 3.357, 17.357], [0.268, 7.954, 19.15], [3.713, 1.515, 23.644], [0.213, 6.767, 23.654], [3.715, 10.647, 22.173], [8.326, 7.82, 17.886], [7.214, 6.766, 23.649], [1.965, 4.286, 21.888], [2.175, 5.862, 17.838], [7.267, 0.275, 20.186], [3.84, 0.567, 19.981], [5.889, 1.716, 19.551], [0.216, 3.956, 23.703], [9.136, 5.317, 18.046], [5.463, 8.062, 23.28], [0.213, 10.649, 22.174], [5.567, 5.482, 15.849], [7.212, 3.956, 23.705], [0.106, 2.094, 17.73], [0.213, 9.21, 23.703], [8.961, 1.562, 21.693], [2.386, 3.274, 16.688], [5.349, 6.751, 19.472], [4.988, 5.704, 17.7], [2.287, 10.536, 17.979], [7.252, 0.879, 14.854], [9.15, 6.694, 19.557], [8.963, 8.062, 23.28], [8.965, 6.813, 21.696], [3.715, 6.766, 23.652], [5.463, 2.81, 23.279], [5.461, 1.561, 21.693], [0.213, 1.516, 23.646], [1.842, 1.293, 19.523], [7.212, 9.207, 23.704], [6.991, 9.68, 15.933], [5.461, 6.809, 21.696], [2.671, 10.034, 14.322], [8.964, 2.811, 23.279], [1.963, 8.063, 23.283], [7.431, 4.689, 16.273], [5.785, 0.403, 18.085], [0.214, 5.401, 22.18], [5.465, 9.532, 21.887], [3.715, 5.4, 22.178], [7.214, 1.515, 23.65], [1.848, 6.818, 19.54], [7.214, 5.398, 22.178], [1.962, 6.813, 21.699], [1.964, 2.811, 23.275], [7.215, 10.649, 22.176], [3.714, 3.957, 23.703], [7.95, 2.488, 19.016], [8.823, 0.96, 19.613], [3.529, 8.057, 19.4], [4.204, 10.43, 14.984], [6.276, 7.004, 11.331], [6.842, 7.087, 15.528], [1.944, 5.412, 15.504], [1.146, 0.307, 14.119], [0.098, 9.584, 17.352], [3.866, 2.001, 12.757], [4.491, 4.179, 14.829], [5.208, 1.344, 14.988], [7.166, 9.59, 17.836], [8.047, 2.033, 16.048], [8.639, 10.467, 18.133], [5.642, 8.4, 15.444], [4.871, 2.745, 13.954], [0.062, 9.453, 14.51], [2.294, 8.809, 11.794]]}, "run_times": ["melt and quench of 2 cells with the learned potential PET-MAD, 64 runs (163 atoms): 3,071 to 5,896 s each on 4 vCPUs (AMD EPYC, Intel Xeon).", "r²SCAN relaxation, 128 runs (163 atoms): 116 to 960 s each on 16 vCPUs (AMD EPYC, Intel Xeon).", "HSE06 single point, 4 runs (163 atoms): 497 to 855 s each on 16 vCPUs (AMD EPYC, Intel Xeon)."]}